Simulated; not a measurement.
{"formula": "NaLiTlBr3", "space_group": "P2_1/m", "property": "refractive index and optical absorption", "method": {"name": "r²SCAN+rVV10 by independent particles, moved to HSE06's gap, without excitons, local fields, phonons or spin–orbit coupling", "program": "dft", "known_error": "In our tests on 54 crystals with direct gaps over 1.2 eV, it missed the refractive index measured below the gap by 3% on average, while Abbe numbers were about a quarter too high, and absorption near the edge was often only half the measured."}, "notes": ["If p, d or f levels of Tl form a band edge, spin–orbit coupling mixes them, which can shrink the spread between polarisations.", "The onsets share the error of HSE06's gap. In our tests on ten halides of Tl or Pb, HSE06 without spin–orbit coupling missed the measured gap by 0.3 eV on average, either way.", "In our tests on five halides of Tl or Pb, HSE06's gap with the coupling was 0.4 to 1.0 eV narrower than the measured one.", "Coordinates of k are in the reciprocal axes of the conventional cell.", "The remaining notes are on the crystal's structure and ground state.", "Without spin–orbit coupling, the gap in r²SCAN+rVV10 of a halide of Tl or Pb is typically about 10% too narrow.", "With spin–orbit coupling a gap in r²SCAN+rVV10 is usually too narrow, so it needn't be nearer the real one than the gap without."], "caution": "Some of these results are doubtful; see the notes after them.", "values": {"refractive_index_at_long_wavelengths": 1.87, "electronic_permittivity": 3.5, "refractive_index_at_589_nm": 1.92, "refractive_index_at_589_nm_by_polarisation": {"at 31° from c": 1.89, "along b": 1.93, "at 17° from a": 1.95}, "birefringence_at_long_wavelengths": 0.047, "birefringence_at_589_nm": 0.056, "abbe_number": 23, "onset_of_direct_absorption_at_1_per_μm_eV": 4.52, "onset_above_band_gap_eV": 0.05, "onset_of_direct_absorption_at_10_per_μm_eV": 5.18, "direct_absorption_at_589_nm_per_μm": 0, "efficiency_of_an_ideal_solar_cell_0.5_μm_thick_by_direct_absorption_percent": 0.0}, "structure": {"cell": {"a": 8.769, "b": 4.318, "c": 9.519, "beta": 104.9}, "sites": [["Na", "2e", 0.1626, 0.25, 0.1362], ["Li", "2e", 0.594, 0.25, 0.6097], ["Tl", "2e", 0.7039, 0.25, 0.2284], ["Br", "2e", 0.0468, 0.25, 0.8238], ["Br", "2e", 0.3046, 0.25, 0.4672], ["Br", "2e", 0.607, 0.25, 0.8714]], "relaxed_in": "r²SCAN+rVV10", "starting_structure": "a calculated one from the Alexandria database"}, "ground_state": {"method": "r²SCAN+rVV10", "program": "dft", "energy_above_hull_meV_per_atom": 39, "magnetic_order": "none"}, "notes_on_the_results": {"notes": ["Every transition is moved up by 0.44 eV, which makes the least direct gap 4.47 eV, as in HSE06. That is also its band gap.", "The transition across r²SCAN+rVV10's least direct gap, at the zone-boundary point k = (0.5, 0, −0.5), is allowed: its Kane energy 2|p|²/m is 1.94 eV, as a mean over polarisations.", "Some polarisation reaches 1 per μm at 4.47 eV, and at 5.09 eV all of them do, a spread of 0.62 eV. The first polarisation lies at 20° from a and the last along b, 90° apart.", "Up to 11 eV, the mean ε₂, smoothed by 0.1 eV, has peaks of 6.5 at 6.4 eV and 5.0 at 9.6 eV.", "Spin–orbit coupling, which is left out, narrows the least direct gap by 0.28 eV, and may move the onsets by as much."]}, "run_times": {"this_property": ["HSE06 single point with band energies (12 atoms, 18 k-points, bands at 5 k-points): 14 s on 16 vCPUs (Intel Xeon).", "r²SCAN+rVV10 single point with independent-particle optics (12 atoms, 48 k-points, 108 bands, k·p interpolation between the k-points): 47 s on 4 vCPUs (Intel Xeon).", "r²SCAN+rVV10 single point with independent-particle optics (12 atoms, 48 k-points, 1 k-point for the optics, 31 empty bands): 22 s on 4 vCPUs (Intel Xeon).", "Together these used 8.3 vCPU-minutes."]}}